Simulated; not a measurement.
{"formula": "InVO4", "space_group": "Cmcm", "property": "relaxed structure and formation energy", "method": {"name": "r²SCAN", "program": "dft", "known_error": "On oxides and halides in our tests, it missed measured formation enthalpies by 0.07 eV per atom and volumes by 1% on average. Its competing phases and elements may have used one too. Put on one zero, their energies agreed within 0.13 meV per atom in nine of ten, but about one magnetic run in fifty ended in another state."}, "notes": ["A learned potential took the relaxation's first steps, and DFT finished it. No distortion of lower symmetry was looked for, except any that an order of spins or orbitals brings, so the crystal may be unstable against one.", "The hull is built from a list of measured and predicted phases of these elements, in the same method. Most of those were relaxed by a learned potential and then loosely by DFT, which in a few left the potential's cell as it was.", "In our tests the cohesive energies of 22 transition metals missed by 0.4 eV per atom on average, and a compound carries its elements' errors in proportion.", "A label such as O1 counts that element's sites, in the structure's order.", "The formation energy is relative to tetragonal In, bcc V and O₂ molecules.", "In our tests on thirteen oxides of pentavalent V, the gap in r²SCAN was from 13% narrower than the measured one to 30% wider, and more often wider."], "values": {"formation_energy_eV_per_atom": -2.281, "energy_above_hull_meV_per_atom": 0, "cohesive_energy_eV_per_atom": 5.35, "band_gap_eV": 3.6, "gap_is_direct": true, "least_direct_gap_eV": 3.6, "density_g_per_cm3": 4.69, "volume_Å3_per_atom": 13.56, "magnetic_order": "none", "dimensions_of_bonding": 3, "is_polar": false, "nearest_neighbours_Å": {"V–O": 1.66, "In–O": 2.14}, "neighbours": {"In": "6 O (2 at 2.14 and 4 at 2.18 Å) [InO₆ octahedron, angles 80 to 100°]", "V": "4 O (2 at 1.66 and 2 at 1.77 Å) [VO₄ tetrahedron]", "O1": "1 V at 1.66 Å and 1 In at 2.14 Å (V–O–In 133°)", "O2": "1 V at 1.77 Å and 2 In at 2.18 Å"}, "shortest_distances_of_other_pairs_Å": {"In–In": 3.32, "In–V": 3.49}, "lowest_mixture_of_other_formulas": [{"formula": "InV3O9", "space_group": "C2/c", "share_of_atoms": 0.722, "formation_energy_eV_per_atom": -2.385, "structure_is_from": "Alexandria"}, {"formula": "In2O3", "space_group": "Ia-3", "share_of_atoms": 0.278, "formation_energy_eV_per_atom": -1.851, "structure_is_from": "the Materials Project"}], "energy_above_that_mixture_meV_per_atom": -44}, "measured": ["Measured at an unlisted temperature: a = 5.765 Å, b = 8.542 Å and c = 6.592 Å (Touboul and Tolédano, Acta Crystallographica B 36, 240, 1980; COD 2106117). The relaxed volume is 0.2% larger. In the measured cell, the relaxed fractional coordinates put every atom within 0.04 Å of its measured place.", "The measured bulk modulus is 69 GPa, at room temperature, by x-ray diffraction under pressure, on a powder (Errandonea et al., Inorganic Chemistry, 2013).", "Measured on InVO4 (phase not stated): density 4.61 g/cm³ (crystalline phase).", "Measured: volume 13.53 Å³/atom (diffraction)."], "structure": {"cell": {"a": 5.745, "b": 8.523, "c": 6.645}, "sites": [["In", "4a", 0, 0, 0], ["V", "4c", 0, 0.3599, 0.25], ["O", "8f", 0, 0.248, 0.0458], ["O", "8g", 0.2431, 0.9752, 0.25]], "relaxed_in": "r²SCAN", "before_relaxation": {"source": "a measured one from the Crystallography Open Database", "space_group": "Cmcm", "cell": {"a": 5.765, "b": 8.542, "c": 6.592}, "sites": [["In", "4a", 0, 0, 0], ["V", "4c", 0, 0.3626, 0.25], ["O", "8f", 0, 0.2503, 0.0434], ["O", "8g", 0.2407, 0.9787, 0.25]]}}, "notes_on_the_results": {"notes": ["Through its 6 O, In shares edges with 2 In, and corners with 6 V. Through its 4 O, V shares corners with 6 In.", "Another structure of this formula, one from the Materials Project in space group C2/m, lies 24 meV per atom above the crystal.", "The relaxed crystal is itself among the listed phases, one from the Materials Project, and the Materials Project or the COD lists a sample in its space group.", "No moments survive from a start with parallel spins.", "The band gap is direct, at the zone-boundary point k = (0, 1, 0). Here k is in the reciprocal axes of the conventional cell."]}, "run_times": {"relaxation_and_ground_state": ["r²SCAN single point, 2 runs (12 atoms): 6 s (60 k-points, spin-polarised) and 12 s (240 k-points) on 4 vCPUs.", "r²SCAN relaxation (12 atoms, 60 k-points, 9 steps): 12 s on 4 vCPUs (AMD EPYC 9R45).", "r²SCAN single point with band energies, 2 runs (12 atoms, 60 k-points): 7 s (bands at 10 k-points) and 14 s (bands at 79 k-points) on 4 vCPUs (Intel Xeon).", "Together these used 3.4 vCPU-minutes."]}}